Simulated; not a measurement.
{"formula": "DyGa3", "space_group": "Pm-3m", "property": "electric field gradients and quadrupole couplings", "method": {"name": "r²SCAN", "program": "our DFT code", "known_error": "In our tests on 74 crystals, 83 quadrupole couplings of various elements lay typically 10% from the measured ones, and within 25% four times in five, though small ones can be far off."}, "notes": ["The gradients are for atoms at rest. Vzz is the tensor's principal value of largest size. A coupling is the size of eQVzz/h, for the isotope's tabulated quadrupole moment Q (Stone, IAEA, INDC(NDS)-0833, 2021).", "In our tests on five metals of lanthanides with 4f in the core, each relaxed in both codes, our DFT code's and VASP's gradients at atoms other than the lanthanide and Pt differed by up to a quarter, and small ones and their asymmetries by more.", "Any hyperfine field from the 4f moments of Dy is left out.", "The remaining notes are on the crystal's structure and ground state.", "A real form can lie above another if it is made at high pressure or temperature. DFT can also misrank two forms, as r²SCAN puts rutile above anatase, and hcp Co above bcc.", "Dy is calculated as trivalent, with its 4f electrons held in the core, so their moment and levels are left out. Its PAW file is pslibrary's, regenerated with an added f projector that was set by agreement with VASP."], "caution": "The crystal's structure or ground state is in some doubt; see the notes after the results.", "structure": {"cell": {"a": 4.23}, "sites": [["Dy", "1a", 0, 0, 0], ["Ga", "3c", 0, 0.5, 0.5]], "relaxed_in": "r²SCAN", "starting_structure": "a calculated one from the Materials Project"}, "values": {"sites": {"Dy": {"Vzz_1e21_V_per_m2": 0.0}, "Ga": {"Vzz_1e21_V_per_m2": 7.44, "asymmetry": 0.0, "Vzz_axis": "along ⟨100⟩", "isotope": "69Ga", "quadrupole_coupling_size_MHz": 30.8, "highest_NQR_line_MHz": 15.4}}}, "ground_state": {"method": "r²SCAN", "program": "our DFT code", "energy_above_hull_meV_per_atom": 33, "magnetic_order_without_4f_moments": "none"}, "notes_on_the_results": {"notes": ["Among the atoms of Ga, Vzz lies along 3 different directions.", "By Löwdin's projections, Ga's p orbital along the axis of Vzz holds 0.55 electrons, and the two across it 0.71 each on average. These counts move charge from anions to cations, so they compare only between sites with like neighbours, and to about 0.03 electron. In our tests an imbalance of under 0.2 electron followed the gradient poorly.", "The remaining notes are on the crystal's structure and ground state.", "The crystal lies 33 meV per atom above another structure of this formula, one from the Materials Project in space group P6_3/mmc."]}, "run_times": {"this_property": ["Our DFT code, r²SCAN single point with electric field gradients, 2 runs (4 atoms): 10 s (5,324 k-points) and 19 s (13,718 k-points) on 4 vCPUs (AMD EPYC).", "Our DFT code, r²SCAN single point (4 atoms, 2,916 k-points): 7 s on 4 vCPUs (AMD EPYC).", "Together these used 2.4 vCPU-minutes."]}}